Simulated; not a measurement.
{"formula": "La3SnAs", "space_group": "Pnma", "property": "Mössbauer parameters", "of": {"nucleus": "119Sn"}, "method": {"name": "r²SCAN+rVV10", "program": "dft", "known_error": "In our tests its isomer shifts missed 27 measured ones by 0.12 mm/s on average, and its splittings were typically a quarter off, and too large for tin(II)."}, "notes": ["The parameters are for atoms at rest. Velocities are for the γ ray of 23.87 keV. The splitting has the sign of eQVzz, for the excited level's tabulated quadrupole moment Q of −132 mb (Stone, IAEA, INDC(NDS)-0833, 2021).", "The hyperfine field rests on the calculated magnetic order, leaves out its orbital and dipolar parts, and isn't given as a value. At Sb in Pd₂MnSb it was 15% too large (Phys. Rev. C 13, OSTI 7362589).", "The isomer shift is against CaSnO₃ or SnO₂, from the density at the nucleus by a straight line that is fitted to the measured shifts of 27 sites. How well it ranks similar crystals hasn't been tested.", "Spin–orbit coupling is left out, which can move the gradients at and beside Sn. In our tests it moved some heavy elements' by next to nothing, and Bi's in Bi₂Se₃ by over half.", "The gradients are those of the magnetic state, whose order, uneven filling of the orbitals or slight distortion can give a site a gradient or an asymmetry that the structure's symmetry forbids.", "Where the asymmetry is near 1, the signs and Vzz's axis say little."], "caution": "The crystal's structure or ground state is in some doubt; see the notes after the results.", "values": {"sites": {"Sn": {"isomer_shift_mm_per_s": 1.86, "quadrupole_splitting_mm_per_s": 0.42, "Vzz_1e21_V_per_m2": 4.38, "asymmetry": 0.99, "contact_hyperfine_field_T": null}}}, "structure": {"cell": {"a": 8.683, "b": 4.575, "c": 16.091}, "sites": [["La", "4c", 0.0177, 0.25, 0.1086], ["La", "4c", 0.1391, 0.25, 0.5288], ["La", "4c", 0.3217, 0.25, 0.7792], ["Sn", "4c", 0.4014, 0.25, 0.1818], ["As", "4c", 0.1932, 0.25, 0.9473]], "relaxed_in": "r²SCAN+rVV10", "starting_structure": "a calculated one from the Alexandria database"}, "ground_state": {"method": "r²SCAN+rVV10", "program": "dft", "energy_above_hull_meV_per_atom": 45, "magnetic_order": "ferromagnetic", "kind_of_order_is_decided_in_this_method": false}, "notes_on_the_results": {"notes": ["At Sn the asymmetry is so near 1 that the quadrupole splitting and Vzz have no sign.", "At Sn the calculation gives a contact hyperfine field of −2.4 T, counted as positive along the crystal's net spin moment.", "By Löwdin's projections, Sn's valence shell holds 1.40 s and 3.22 p electrons, of which the p orbital along the axis of Vzz holds 1.08 electrons, and the two across it 1.07 each on average. These counts move charge from anions to cations, so they compare only between sites with like neighbours, and to about 0.03 electron. In our tests an imbalance of under 0.2 electron followed the gradient poorly. In a few test crystals an s electron was worth about +3.6 mm/s of shift, and a p electron −0.4.", "The remaining notes are on the crystal's structure and ground state.", "DFT often gives a metal weak moments that the real one lacks, so this one's may not be real."]}, "run_times": {"this_property": ["r²SCAN+rVV10 single point with electric field gradients, 2 runs (20 atoms, spin-polarised): 2.8 min (300 k-points) and 2.9 min (162 k-points) on 16 vCPUs.", "r²SCAN+rVV10 single point (20 atoms, 162 k-points, spin-polarised): 3.6 min on 16 vCPUs (Intel Xeon).", "Together these used 2.5 vCPU-hours."]}}